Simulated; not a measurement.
{"formula": "Bi2MnScO6", "space_group": "C2/c", "property": "refractive index and optical absorption", "method": {"name": "r²SCAN+U by independent particles, moved to HSE06's gap, without excitons, local fields, phonons or spin–orbit coupling", "program": "dft", "known_error": "We have no test on magnets, and in our tests on 54 other crystals with direct gaps over 1.2 eV, it missed the refractive index measured below the gap by 3% on average."}, "notes": ["In a magnet one shift for all transitions is crude, and those within an ion's own shell, which colour many such crystals, are missing. If p, d or f levels of Bi form a band edge, spin–orbit coupling mixes them, which can brighten a weak or forbidden transition, though not one that parity forbids, and can shrink the spread between polarisations.", "The onsets share the error of HSE06's gap. In our tests on 44 magnetic insulators of 3d metals, HSE06 missed the measured gap, mostly an edge of absorption, by 0.7 eV on average, and was usually too wide.", "The remaining notes are on the crystal's structure and ground state.", "In our tests on oxides, the gap in r²SCAN with a U missed measured ones by 0.5 eV on average, and was about as often too wide as too narrow.", "r²SCAN+U can choose the wrong magnetic order, or give one to a crystal that really has none."], "caution": "The crystal's structure or ground state is in some doubt; see the notes after the results.", "structure": {"cell": {"a": 9.613, "b": 5.8, "c": 9.829, "beta": 107.38}, "sites": [["Bi", "8f", 0.1349, 0.213, 0.6241], ["Mn", "4c", 0.25, 0.25, 0], ["Sc", "4e", 0, 0.2213, 0.25], ["O", "8f", 0.094, 0.1651, 0.0846], ["O", "8f", 0.1516, 0.065, 0.8379], ["O", "8f", 0.1565, 0.4241, 0.3792]], "relaxed_in": "r²SCAN+U (U = 1.7 eV on Mn)", "starting_structure": "a calculated one from the Materials Project"}, "values": {"refractive_index_at_long_wavelengths": 2.28, "electronic_permittivity": 5.22, "refractive_index_at_589_nm": 2.36, "refractive_index_at_589_nm_by_polarisation": {"along b": 2.29, "at 10° from a": 2.37, "at 28° from c": 2.42}, "birefringence_at_long_wavelengths": 0.106, "birefringence_at_589_nm": 0.123, "abbe_number": 23, "onset_of_direct_absorption_at_1_per_μm_eV": 3.36, "onset_above_band_gap_eV": 0.03, "onset_of_direct_absorption_at_10_per_μm_eV": 4.24, "direct_absorption_at_589_nm_per_μm": 0, "efficiency_of_an_ideal_solar_cell_0.5_μm_thick_by_direct_absorption_percent": 1.6}, "ground_state": {"method": "r²SCAN+U", "program": "dft", "energy_above_hull_meV_per_atom": 33, "magnetic_order": "antiferromagnetic", "kind_of_order_is_decided_in_this_method": false}, "notes_on_the_results": {"notes": ["Every transition is moved up by 1.41 eV, which makes the least direct gap 3.36 eV, as in HSE06. The band gap in HSE06 is 3.32 eV, and without phonons nothing is absorbed between the two.", "The transition across r²SCAN+U's least direct gap is forbidden or nearly so: its Kane energy 2|p|²/m is under 0.01 eV. The first transition at that point whose mean Kane energy is 1 eV or more lies 1.61 eV higher.", "Some polarisation reaches 1 per μm at 3.36 eV, and at 3.55 eV all of them do, a spread of 0.20 eV. The first polarisation lies at 10° from b and the last at 27° from a, 77° apart.", "Up to 10 eV, the mean ε₂, smoothed by 0.1 eV, has peaks of 0.52 at 3.5 eV and 9.4 at 7.0 eV.", "The remaining notes are on the crystal's structure and ground state.", "The magnetic order is undecided, since the lowest states are too close to rank with confidence.", "The gap depends on the order: in r²SCAN+U and on the same k-points, another state, with a net moment of 4.0 μB per formula unit, has a gap that is 0.12 eV narrower."]}, "run_times": {"this_property": ["HSE06 single point with band energies (40 atoms, 16 k-points, bands at 3 k-points, spin-polarised): 1.7 min on 32 vCPUs (AMD EPYC).", "r²SCAN+U single point with independent-particle optics (40 atoms, 96 k-points, 339 bands, k·p interpolation between the k-points, spin-polarised): 5.3 min on 16 vCPUs (AMD EPYC).", "r²SCAN+U single point with independent-particle optics (40 atoms, 96 k-points, 1 k-point for the optics, 96 empty bands, spin-polarised): 6.6 min on 16 vCPUs (AMD EPYC).", "Together these used 4.1 vCPU-hours."]}}